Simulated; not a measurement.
{"material": "amorphous SiO₂/largely crystalline HfO₂ with an oxide layer of 50% Ce and 50% Ge", "family": "dipole layers between amorphous silica and largely crystalline hafnia", "design": {"dopant": "Ge", "codopant": "Ce", "share": 50}, "added_cations_1e14_per_cm2": {"Ce": 3.63, "Ge": 3.63}, "method": "Learned potentials made this structure. NEP89 quenched the two films, and PET-MAD relaxed them, and then, with every mass set to 25 u, melted the middle of the stack at 5000 K, held it at 3200 K for 4.5 ps, cooled it to 1400 K in 9 ps and then to 100 K, and relaxed it. r²SCAN at 500 eV (PAW, Γ point, dipole correction) then relaxed it for up to 12 steps, towards 0.12 eV/Å. Atoms tagged 0 stayed where the potentials put them, and those tagged 2 moved as one body. The undoped stacks' and crystalline oxides' values were calculated beforehand in the DFT code, with the same PAW files. A threshold shift is the vacuum step of a blank, which is the same stack with a layer of HfO₂, less this stack's.", "check_against_measurements": "This method missed its check: for six elements, differences between mean shifts were 0.32 V off, where 0.25 was allowed and predicting no change gives 0.44. That supports a large change's direction, and not its size. The other quantities are unchecked. No measured shift was compared for Ce. No measured shift was compared for Ge.", "limits": "There is no silicon channel, gate metal or fixed charge, and the layer was put at the interface by hand. The potentials have no explicit long-range electrostatics. PET-MAD's energies favour large dipoles more than r²SCAN's do, so it probably exaggerates differences between layers. The slab's free faces can set its gap. The melt's height is fixed by an assumed volume for each oxide, which the added thickness mostly repeats.", "note": "This is one small glass. Its step scatters from glass to glass by 0.6 to 1.2 V, depending on the layer, so only the mean of many is a prediction. A state's shares are as the DFT code divides it among the atoms, and another division would give other shares.", "zero_of_the_shifts": "The blank only adds HfO₂ to HfO₂, which should shift nothing, yet its vacuum step lies 0.26 ± 0.05 V from that of the stack with no layer, for an unknown cause. So the zero of these shifts is unsure by about that much, and those from the blank were mostly more negative than the measured ones.", "threshold_shift_of_all_cells_V": {"mean": -0.392, "standard_error": 0.061, "cells": 122, "mean_from_the_stack_with_no_layer": -0.126}, "r2SCAN": {"vacuum_step_hafnia_less_silica_eV": -1.62, "slab_gap_eV": 1.693, "highest_filled_state_shares": {"O": 0.95, "Si": 0.0, "Hf": 0.05, "Ce": 0.0, "Ge": 0.0}, "lowest_empty_state_shares": {"O": 0.03, "Si": 0.0, "Hf": 0.0, "Ce": 0.97, "Ge": 0.0}, "threshold_shift_V": 0.325, "largest_force_left_eV_per_angstrom": 0.077, "dopants": {"Ce": {"effective_coordination_number": 4.66, "oxygen_bond_angstrom": 2.212, "share_of_its_oxygens_on_Si": 0.59, "share_of_its_oxygens_on_Hf": 0.29}, "Ge": {"effective_coordination_number": 3.97, "oxygen_bond_angstrom": 1.75, "share_of_its_oxygens_on_Si": 0.31, "share_of_its_oxygens_on_Hf": 0.56}}, "Si_O_Si_bridges": 39, "oxygens_on_one_Si": 18, "O_O_bonds": 0}, "structure_from_the_learned_potentials": {"cell_angstrom": [10.5, 10.5, 29.0], "elements": "O O Si O O O O Si O O O Si O O O Si O Si Si O O O O O O O Si O Si Si O O O Si O O Si O Si O Si O O O O Si O O Si O Si O O O O Si O O Si O O Si Si O O Si Si O Si Si O O O O Hf O O O O O O O O O Hf Hf O Hf Hf O O Hf O Hf O O O Hf O Hf Hf O O O O O O Hf Hf O O O Hf Hf O O Hf O Hf O O Hf O O O Hf O O O O Hf Hf O Hf O O O Hf O O O O Hf Hf O O O O Ce O O Ge O O O O O O Ge O O O Ce Ce Ce Ge Ge O", "tags": "100010011000011001001011001001101010111110011001111100111000010011110011221211122212221211122112112121212221221112121211222212211112221121112121111111111111111111111111", "positions_angstrom": [[2.69, 7.429, 10.2], [10.329, 9.98, 5.27], [3.38, 1.358, 5.974], [6.757, 5.049, 8.167], [0.932, 9.369, 9.609], [6.169, 8.656, 5.47], [4.841, 9.188, 7.653], [1.566, 6.327, 15.478], [8.572, 3.143, 12.245], [3.032, 5.545, 5.045], [8.821, 7.913, 5.346], [7.364, 7.682, 6.014], [7.902, 3.769, 6.198], [0.11, 6.693, 11.458], [3.112, 2.176, 10.225], [0.332, 0.782, 6.089], [10.494, 8.426, 7.379], [4.163, 2.089, 8.991], [10.331, 9.633, 8.468], [9.469, 2.91, 8.195], [9.076, 4.599, 10.126], [4.723, 3.605, 8.795], [4.834, 5.918, 9.894], [5.351, 0.972, 9.207], [10.488, 4.592, 6.49], [1.016, 7.548, 5.08], [10.134, 3.608, 9.467], [3.54, 8.05, 5.708], [9.413, 3.357, 6.634], [3.827, 6.572, 10.969], [3.038, 1.19, 13.38], [0.295, 0.471, 7.692], [7.173, 7.558, 16.628], [10.304, 8.426, 5.748], [2.897, 5.473, 11.785], [1.853, 0.997, 5.653], [9.007, 7.046, 11.569], [6.339, 9.067, 9.695], [2.288, 8.991, 10.392], [8.134, 5.787, 12.153], [9.602, 1.902, 11.923], [9.912, 2.078, 5.766], [6.963, 6.157, 5.71], [6.585, 4.141, 10.694], [0.907, 4.505, 8.977], [3.625, 4.202, 5.812], [1.872, 6.428, 7.211], [8.856, 8.258, 12.587], [7.724, 8.475, 9.09], [3.642, 9.747, 9.921], [5.754, 4.68, 9.4], [0.401, 1.567, 12.836], [3.558, 1.579, 7.58], [3.666, 2.724, 5.122], [1.891, 4.756, 15.383], [5.045, 9.87, 9.121], [2.616, 6.729, 19.244], [4.324, 0.111, 5.506], [2.386, 6.914, 5.727], [5.187, 4.408, 6.179], [7.48, 7.823, 7.613], [5.098, 8.428, 13.225], [4.714, 9.126, 6.051], [2.556, 3.998, 7.035], [5.885, 9.75, 12.719], [3.381, 1.723, 14.898], [8.047, 4.385, 11.362], [10.479, 2.434, 10.554], [6.7, 4.818, 6.556], [1.29, 4.928, 7.447], [0.821, 4.252, 12.72], [8.804, 9.696, 8.964], [6.372, 5.7, 23.89], [1.122, 8.454, 22.13], [2.725, 8.344, 17.768], [1.114, 5.727, 21.938], [8.208, 5.512, 15.218], [8.329, 9.48, 18.298], [1.694, 8.972, 16.069], [4.626, 8.456, 22.118], [4.624, 0.481, 21.933], [6.372, 0.45, 23.886], [1.718, 2.038, 19.349], [2.869, 5.702, 23.884], [9.874, 9.574, 22.427], [8.12, 1.737, 23.523], [2.962, 4.43, 20.211], [8.121, 6.986, 23.52], [1.199, 0.052, 19.552], [2.897, 6.711, 16.401], [9.697, 6.65, 18.974], [4.622, 1.739, 23.517], [4.62, 3.205, 22.128], [4.512, 0.075, 19.523], [6.347, 4.521, 20.288], [9.872, 8.139, 23.955], [6.615, 6.996, 19.626], [8.145, 0.291, 19.814], [6.37, 8.142, 23.942], [4.58, 6.147, 19.701], [4.622, 6.991, 23.512], [3.775, 8.75, 14.083], [6.37, 2.891, 23.951], [2.95, 3.234, 17.446], [1.118, 3.202, 22.127], [9.869, 5.697, 23.89], [8.128, 8.451, 22.13], [9.437, 4.983, 16.708], [9.867, 4.321, 22.42], [9.868, 2.889, 23.948], [7.67, 2.042, 19.208], [9.82, 4.519, 20.39], [8.177, 5.669, 19.854], [2.868, 4.322, 22.42], [9.917, 10.071, 20.365], [2.875, 8.141, 23.941], [3.805, 4.669, 16.174], [9.875, 0.449, 23.899], [0.93, 2.432, 17.12], [7.305, 0.215, 15.444], [2.869, 2.89, 23.947], [2.875, 9.574, 22.416], [8.127, 0.475, 21.942], [4.623, 5.726, 21.934], [7.912, 4.676, 18.069], [1.12, 1.738, 23.519], [2.876, 0.45, 23.884], [4.448, 0.668, 15.501], [2.898, 9.719, 20.394], [4.657, 2.135, 19.378], [6.392, 3.371, 18.531], [6.372, 4.322, 22.422], [8.118, 3.198, 22.127], [1.119, 6.988, 23.519], [3.081, 10.348, 18.111], [0.652, 4.45, 18.047], [8.119, 5.725, 21.938], [0.838, 5.658, 19.581], [6.376, 9.806, 20.216], [0.135, 0.703, 17.831], [1.117, 0.479, 21.938], [0.149, 6.641, 16.223], [6.378, 9.574, 22.416], [6.6, 8.468, 18.228], [6.391, 7.736, 14.046], [6.044, 2.546, 16.776], [5.779, 10.383, 17.799], [9.989, 9.644, 14.803], [1.805, 9.664, 13.976], [0.942, 8.748, 18.556], [9.872, 3.187, 16.185], [1.278, 5.892, 12.478], [1.488, 6.937, 13.928], [3.938, 3.219, 14.788], [4.813, 4.912, 18.161], [8.382, 7.399, 10.099], [1.947, 9.316, 11.934], [4.607, 8.091, 18.653], [3.141, 3.036, 19.168], [4.704, 7.43, 12.002], [8.664, 0.616, 11.859], [5.362, 5.583, 15.436], [10.061, 9.108, 16.772], [2.12, 2.685, 12.036], [7.889, 9.893, 13.454], [5.971, 0.868, 16.305], [6.793, 6.504, 15.248], [1.934, 1.529, 15.639]]}, "structure_after_r2SCAN": {"cell_angstrom": [10.5, 10.5, 29.0], "elements": "O O Si O O O O Si O O O Si O O O Si O Si Si O O O O O O O Si O Si Si O O O Si O O Si O Si O Si O O O O Si O O Si O Si O O O O Si O O Si O O Si Si O O Si Si O Si Si O O O O Hf O O O O O O O O O Hf Hf O Hf Hf O O Hf O Hf O O O Hf O Hf Hf O O O O O O Hf Hf O O O Hf Hf O O Hf O Hf O O Hf O O O Hf O O O O Hf Hf O Hf O O O Hf O O O O Hf Hf O O O O Ce O O Ge O O O O O O Ge O O O Ce Ce Ce Ge Ge O", "tags": "100010011000011001001011001001101010111110011001111100111000010011110011221211122212221211122112112121212221221112121211222212211112221121112121111111111111111111111111", "positions_angstrom": [[2.696, 7.434, 10.172], [10.329, 9.98, 5.27], [3.38, 1.358, 5.974], [6.757, 5.049, 8.167], [0.934, 9.373, 9.603], [6.169, 8.656, 5.47], [4.841, 9.188, 7.653], [1.534, 6.378, 15.463], [8.589, 3.154, 12.236], [3.032, 5.545, 5.045], [8.821, 7.913, 5.346], [7.364, 7.682, 6.014], [7.902, 3.769, 6.198], [0.104, 6.725, 11.425], [3.107, 2.185, 10.216], [0.332, 0.782, 6.089], [10.494, 8.426, 7.379], [4.164, 2.09, 8.986], [10.331, 9.633, 8.468], [9.469, 2.91, 8.195], [9.077, 4.606, 10.114], [4.723, 3.605, 8.795], [4.836, 5.911, 9.908], [5.354, 0.978, 9.209], [10.488, 4.592, 6.49], [1.016, 7.548, 5.08], [10.139, 3.62, 9.456], [3.54, 8.05, 5.708], [9.413, 3.357, 6.634], [3.831, 6.595, 10.963], [3.047, 1.201, 13.35], [0.295, 0.471, 7.692], [7.053, 7.587, 16.604], [10.304, 8.426, 5.748], [2.899, 5.526, 11.815], [1.853, 0.997, 5.653], [8.997, 7.062, 11.558], [6.338, 9.071, 9.691], [2.29, 8.992, 10.376], [8.136, 5.793, 12.145], [9.628, 1.926, 11.902], [9.912, 2.078, 5.766], [6.963, 6.157, 5.71], [6.588, 4.135, 10.691], [0.915, 4.511, 8.98], [3.625, 4.202, 5.812], [1.872, 6.428, 7.211], [8.842, 8.264, 12.588], [7.721, 8.481, 9.081], [3.638, 9.76, 9.909], [5.756, 4.679, 9.398], [0.418, 1.599, 12.834], [3.558, 1.579, 7.58], [3.666, 2.724, 5.122], [1.846, 4.802, 15.364], [5.047, 9.876, 9.115], [2.573, 6.765, 19.217], [4.324, 0.111, 5.506], [2.386, 6.914, 5.727], [5.187, 4.408, 6.179], [7.48, 7.823, 7.613], [5.077, 8.481, 13.204], [4.714, 9.126, 6.051], [2.556, 3.998, 7.035], [5.856, 9.809, 12.704], [3.357, 1.762, 14.864], [8.053, 4.393, 11.35], [10.508, 2.458, 10.55], [6.7, 4.818, 6.556], [1.29, 4.928, 7.447], [0.797, 4.297, 12.675], [8.803, 9.699, 8.961], [6.318, 5.742, 23.858], [1.068, 8.496, 22.098], [2.681, 8.384, 17.756], [1.06, 5.768, 21.906], [8.195, 5.597, 15.221], [8.277, 9.514, 18.269], [1.648, 9.002, 16.044], [4.572, 8.498, 22.086], [4.571, 0.523, 21.901], [6.318, 0.492, 23.854], [1.68, 2.08, 19.319], [2.816, 5.744, 23.852], [9.821, 9.616, 22.395], [8.066, 1.779, 23.491], [2.927, 4.464, 20.173], [8.067, 7.028, 23.488], [1.147, 0.099, 19.522], [2.874, 6.758, 16.374], [9.648, 6.669, 18.923], [4.568, 1.781, 23.484], [4.567, 3.247, 22.095], [4.467, 0.115, 19.496], [6.292, 4.56, 20.247], [9.818, 8.181, 23.923], [6.58, 7.035, 19.588], [8.09, 0.327, 19.785], [6.316, 8.183, 23.91], [4.554, 6.182, 19.666], [4.568, 7.033, 23.479], [3.753, 8.777, 14.069], [6.316, 2.933, 23.919], [2.928, 3.274, 17.4], [1.064, 3.244, 22.095], [9.815, 5.739, 23.858], [8.074, 8.493, 22.098], [9.417, 5.023, 16.696], [9.813, 4.363, 22.388], [9.815, 2.931, 23.916], [7.612, 2.078, 19.186], [9.771, 4.561, 20.359], [8.13, 5.698, 19.817], [2.814, 4.364, 22.388], [9.864, 10.114, 20.328], [2.821, 8.182, 23.909], [3.776, 4.719, 16.133], [9.821, 0.49, 23.867], [0.906, 2.476, 17.073], [7.269, 0.227, 15.43], [2.815, 2.932, 23.915], [2.821, 9.615, 22.384], [8.073, 0.517, 21.91], [4.569, 5.768, 21.902], [7.88, 4.696, 18.036], [1.066, 1.779, 23.487], [2.822, 0.491, 23.852], [4.408, 0.712, 15.49], [2.84, 9.776, 20.364], [4.61, 2.172, 19.345], [6.351, 3.405, 18.492], [6.318, 4.364, 22.389], [8.064, 3.24, 22.095], [1.065, 7.03, 23.487], [3.029, 10.39, 18.087], [0.632, 4.479, 18.025], [8.065, 5.767, 21.906], [0.791, 5.698, 19.551], [6.329, 9.843, 20.189], [0.103, 0.746, 17.781], [1.063, 0.521, 21.906], [0.129, 6.696, 16.224], [6.324, 9.616, 22.384], [6.547, 8.513, 18.206], [6.37, 7.791, 14.019], [6.022, 2.585, 16.733], [5.73, 10.429, 17.775], [9.963, 9.711, 14.77], [1.781, 9.721, 13.956], [0.893, 8.789, 18.537], [9.845, 3.229, 16.158], [1.263, 5.94, 12.46], [1.445, 6.978, 13.912], [3.88, 3.265, 14.738], [4.782, 4.967, 18.108], [8.369, 7.4, 10.092], [1.948, 9.299, 11.921], [4.559, 8.144, 18.646], [3.1, 3.074, 19.124], [4.705, 7.479, 11.975], [8.711, 0.631, 11.821], [5.327, 5.597, 15.335], [10.023, 9.18, 16.743], [2.129, 2.721, 12.04], [7.873, 9.934, 13.416], [5.939, 0.904, 16.279], [6.748, 6.541, 15.207], [1.902, 1.564, 15.587]]}, "run_times": ["melt and quench of 2 cells with the learned potential PET-MAD, 64 runs (168 atoms): 2,917 to 5,629 s each on 4 vCPUs (AMD EPYC, Intel Xeon).", "r²SCAN relaxation, 128 runs (168 atoms): 474 to 12,619 s each on 16 vCPUs (AMD EPYC, Intel Xeon).", "HSE06 single point, 4 runs (168 atoms): 518 to 1,249 s each on 16 vCPUs (AMD EPYC, Intel Xeon)."]}